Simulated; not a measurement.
{"formula": "MgGeP2", "space_group": "P-4m2", "property": "relaxed structure and formation energy", "method": {"name": "r²SCAN", "program": "dft", "known_error": "On compounds other than oxides and halides in our tests, it missed measured formation enthalpies by 0.06 eV per atom and volumes by 1.6% on average. Its competing phases and elements may have used any of our builds. Put on one zero, their energies agreed within 0.13 meV per atom in nine of ten, but about one magnetic run in fifty ended in another state."}, "notes": ["A learned potential took the relaxation's first steps, and DFT finished it. No distortion of lower symmetry was looked for, except any that an order of spins or orbitals brings, so the crystal may be unstable against one.", "The hull is built from a list of measured and predicted phases of these elements, in the same method. Most of those were relaxed by a learned potential and then loosely by DFT, which in a few left the potential's cell as it was.", "The formation energy is relative to hcp Mg, diamond Ge and black P (measured enthalpies usually start from red P or else from white P, which lies higher).", "The relaxed crystal is itself among the listed phases, one from the Materials Project."], "caution": "Some of these results are doubtful; see the notes after them.", "structure": {"cell": {"a": 3.85, "c": 5.927}, "sites": [["Mg", "1a", 0, 0, 0], ["Ge", "1c", 0.5, 0.5, 0.5], ["P", "2g", 0, 0.5, 0.2693]], "relaxed_in": "r²SCAN", "before_relaxation": {"source": "a calculated one from the Materials Project", "space_group": "P-4m2", "cell": {"a": 3.853, "c": 5.907}, "sites": [["Mg", "1a", 0, 0, 0], ["Ge", "1c", 0.5, 0.5, 0.5], ["P", "2g", 0, 0.5, 0.2692]]}}, "values": {"formation_energy_eV_per_atom": -0.333, "energy_above_hull_meV_per_atom": 72, "cohesive_energy_eV_per_atom": 3.42, "band_gap_eV": 0.57, "gap_is_direct": false, "least_direct_gap_eV": 0.59, "density_g_per_cm3": 3.0, "volume_Å3_per_atom": 21.96, "magnetic_order": "none", "dimensions_of_bonding": 3, "is_polar": false, "nearest_neighbours_Å": {"Ge–P": 2.36, "Mg–P": 2.5}, "neighbours": {"Mg": "4 P at 2.50 Å [MgP₄ tetrahedron, angles 101 to 114°]", "Ge": "4 P at 2.36 Å [GeP₄ tetrahedron]", "P": "2 Ge at 2.36 Å and 2 Mg at 2.50 Å"}, "shortest_distances_of_other_pairs_Å": {"Mg–Mg": 3.85, "Ge–Ge": 3.85}, "lowest_mixture_of_other_formulas": [{"formula": "MgP4", "space_group": "P2_1/c", "share_of_atoms": 0.5, "formation_energy_eV_per_atom": -0.399, "structure_is_from": "the Materials Project"}, {"formula": "Mg3P2", "space_group": "Ia-3", "share_of_atoms": 0.25, "formation_energy_eV_per_atom": -0.824, "structure_is_from": "the Materials Project"}, {"formula": "Ge", "share_of_atoms": 0.25}], "energy_above_that_mixture_meV_per_atom": 72}, "measured": ["Measured on MgGeP2 (sphalerite, F-43m): band gap 2.0 eV.", "Measured on MgGeP2 (sphalerite, F-43m): density 2.92 g/cm³ (298 K, X-ray)."], "notes_on_the_results": {"notes": ["With a gap as narrow as this crystal's, r²SCAN can put the wrong valley lowest, as it does in Ge.", "Through its 4 P, Mg shares corners with 4 Mg (Mg–P–Mg 101°) and 8 Ge. Through its 4 P, Ge shares corners with 8 Mg and 4 Ge (Ge–P–Ge 109°).", "Another structure of this formula, one from the Materials Project in space group I-42d, lies 68 meV per atom below the crystal. That structure has a formation energy of −0.402 eV per atom and 22.1 Å³ per atom, and is listed with 8 atoms in its primitive cell. On its own mesh of k-points, that structure's gap is 1.7 eV in r²SCAN. The Materials Project or the COD lists a sample in that space group.", "No moments survive from a start with parallel spins.", "The band gap is indirect, from a point near k = (0.2, 0, 0) to R. The least direct gap lies at Γ. Here k is in the reciprocal axes of the conventional cell.", "At its size, the gap in r²SCAN is typically 20 to 40% too narrow, by our tests, and can be under half the real one."]}, "run_times": {"relaxation_and_ground_state": ["The learned potential PET-MAD, first guess at the structure, which DFT may not use (4 atoms): 14 s on 4 vCPUs (AMD EPYC).", "r²SCAN single point, 2 runs (4 atoms): 8 s (100 k-points, spin-polarised) and 8 s (400 k-points) on 4 vCPUs (AMD EPYC).", "r²SCAN relaxation (4 atoms, 192 k-points, 6 steps): 9 s on 4 vCPUs (AMD EPYC).", "r²SCAN single point with band energies, 3 runs (4 atoms, 256 k-points): from 6 s (bands at 7 k-points) to 12 s (bands at 139 k-points) on 4 vCPUs (AMD EPYC), summing to 25 s.", "Together these used 4.3 vCPU-minutes."]}}